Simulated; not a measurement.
{"formula": "CuInS2", "space_group": "I-42d", "property": "the elastic constants, and the bulk, shear and Young's moduli, in a hybrid", "method": {"name": "small strains in a hybrid, starting from the crystal as relaxed in PBE0", "program": "dft", "run_in": "PBE0", "as_run": ["The DFT code strained the relaxed crystal in PBE0. Its stresses are corrected for a coarse k-mesh by runs of r²SCAN."], "in_general": "The crystal is strained slightly along each independent direction, in the hybrid that relaxed it and its own magnetic order. Each cell's atoms are relaxed on a coarse k-mesh, and r²SCAN's change of stress on a fine one corrects for that, except in a magnetic or correlated insulator, or where a strain nearly closes r²SCAN's gap. The moduli are Hill's means at 0 K. The DFT code relaxes the crystal and each strained cell's atoms, and gives the stresses. Our own scripts combine them and fit the constants."}, "notes": ["The DFT code strained the relaxed crystal in PBE0. Its stresses are corrected for a coarse k-mesh by runs of r²SCAN."], "values": {"bulk_modulus_in_GPa": 68, "shear_modulus_in_GPa": 27, "Young's_modulus_in_GPa": 73}, "structure": {"cell": {"a": 5.544, "c": 11.192}, "sites": [["Cu", "4a", 0, 0, 0], ["In", "4b", 0, 0, 0.5], ["S", "8d", 0.2293, 0.25, 0.125]], "relaxed_in": "PBE0", "starting_structure": "a measured one from the Crystallography Open Database"}, "notes_on_the_results": {"notes": ["Elastic constants in GPa (atoms relaxed under strains of about 1%, x along a and y in the plane of a and b): C₁₁ = 88.5, C₁₂ = 56.8, C₁₃ = 58.3, C₃₃ = 92.9, C₄₄ = 39.8, C₆₆ = 37.7.", "A polycrystal, by Hill's mean: bulk modulus 68.5 GPa, shear modulus 27.4 GPa, Young's modulus 72.5 GPa, Poisson's ratio 0.32.", "Held at the hybrid's lattice and not its own, and with its atoms relaxed, r²SCAN gives a bulk modulus of 68.8 GPa and a shear modulus of 27.4 GPa."]}, "run_times": {"this_calculation": ["r²SCAN relaxation in a fixed cell for the elastic constants, 5 runs (8 atoms, 12×12×12 k-mesh): from 56 s to 3.6 min (both of those: 5 steps) on 16 vCPUs, summing to 10 min.", "PBE0 relaxation in a fixed cell for the elastic constants, 4 runs (8 atoms, 75 k-points): from 2.2 min (2 steps) to 6.1 min (4 steps) on 16 vCPUs, summing to 15 min.", "r²SCAN single point for the elastic constants, 4 runs (8 atoms, 75 k-points): 7 to 11 s each on 4 vCPUs, summing to 34 s.", "r²SCAN single point for the elastic constants, 4 runs (8 atoms, 12×12×12 k-mesh): 14 to 26 s each on 16 vCPUs (AMD EPYC), summing to 73 s.", "Together these used 6.9 vCPU-hours."]}}